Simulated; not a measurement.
{"formula": "Pb4CmF11", "space_group": "R3m", "property": "band gap", "method": {"name": "HSE06, without phonons or spin–orbit coupling, but for the values that name the coupling", "program": "dft", "known_error": "We have no test on such magnets, and in our tests on four magnetic dioxides of actinides HSE06 missed the measured gap by 0.3 eV on average."}, "notes": ["The least direct gap is taken within one spin.", "HSE06's band edges were sought on its k-mesh, at points where the ground state's bands lie at or near their edges, and where its own levels pointed to a narrower gap. So a place that symmetry doesn't fix is usually taken from those bands, and is only rough.", "That is with the moments along c, and is only an estimate, since a magnet's band edges may be other states in the two methods.", "Coordinates of k are in the reciprocal axes of the conventional cell.", "The remaining notes are on the crystal's structure and ground state.", "Nearly all the compounds of Cm from which the hull is built are copies of like elements' compounds, so a missing competing phase is likelier than usual.", "r²SCAN can choose the wrong magnetic order, or give one to a crystal that really has none."], "caution": "The crystal's structure or ground state is in some doubt; see the notes after the results.", "values": {"band_gap_eV": 5.82, "gap_type": "indirect", "valence_top_at": "near k = (0.34, 0.31, 0.5)", "conduction_bottom_at": "zone-boundary point k = (0.5, 0, 0.5)", "least_direct_gap_eV": 5.91, "least_direct_gap_at": "zone-boundary point k = (0.5, 0, 0.5)", "band_gap_with_spin_orbit_eV": 4.66}, "structure": {"cell": {"a": 4.12, "c": 51.777}, "sites": [["Pb", "3a", 0, 0, 0], ["Pb", "3a", 0, 0, 0.1981], ["Pb", "3a", 0, 0, 0.4002], ["Pb", "3a", 0, 0, 0.5994], ["Cm", "3a", 0, 0, 0.7964], ["F", "3a", 0, 0, 0.0484], ["F", "3a", 0, 0, 0.1058], ["F", "3a", 0, 0, 0.1523], ["F", "3a", 0, 0, 0.2494], ["F", "3a", 0, 0, 0.3516], ["F", "3a", 0, 0, 0.4621], ["F", "3a", 0, 0, 0.5479], ["F", "3a", 0, 0, 0.6494], ["F", "3a", 0, 0, 0.7499], ["F", "3a", 0, 0, 0.844], ["F", "3a", 0, 0, 0.9499]], "relaxed_in": "r²SCAN", "starting_structure": "a guess, made by putting other elements into another crystal's structure, with its cell estimated from like compounds, by learned potentials and a fit to DFT's volumes"}, "ground_state": {"method": "r²SCAN", "program": "dft", "energy_above_hull_meV_per_atom": 33, "band_gap_eV": 4.74, "band_gap_with_spin_orbit_eV": 3.57, "magnetic_order": "ferromagnetic", "kind_of_order_is_decided_in_this_method": false}, "notes_on_the_results": {"notes": ["Both edges belong to the majority spin.", "The gap with spin–orbit coupling is HSE06's, less the 1.16 eV that the coupling takes from the gap in r²SCAN on this structure.", "The remaining notes are on the crystal's structure and ground state.", "The crystal's relaxation began in space group Cm with 16 atoms in the primitive cell, and ended within 0.03 Å of the higher symmetry of space group R3m.", "The magnetic order is undecided, since the lowest states are too close to rank with confidence."]}, "run_times": {"this_property": ["HSE06 single point with band energies (16 atoms, 25 k-points, bands at 9 k-points, spin-polarised): 5.5 min on 16 vCPUs (Intel Xeon)."]}}